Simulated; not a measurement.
{"formula": "WN", "space_group": "Cm", "property": "phonon-limited electrical resistivity", "method": {"name": "Harmonic phonons and their coupling to the electrons by linear response in r²SCAN, without spin–orbit coupling, and then the Boltzmann equation, whose result our own script scales to the converged plasma energy", "program": "dft", "known_error": "In our tests it gave 0.35 to 1.6 times the measured resistivities of 37 compounds, and typically 0.85 times."}, "notes": ["The mesh of phonons stands for a supercell 11 Å wide. The electrons' smearing of 0.4 eV, with which the phonons were calculated, can hide a weak charge-density wave. For the sums over the Fermi surface, the phonons and their coupling were interpolated onto a much denser mesh.", "The resistivity that is given without an axis is the inverse of the conductivity's mean over directions, the mean free path is a mean too, and the plasma energy a root mean square.", "The mean free path isn't scaled to the converged plasma energy, and its convergence with the mesh for the Fermi surface wasn't checked. With an eighth of the points on the mesh for the Fermi surface, the resistivity comes out within 1%, and the wire's differs by under 1%. The full mesh's density of states is within 3% of the converged one. The phonons' own mesh wasn't refined. At q = (0.5, 0.5, 0), q = (0.5, 0.5, −0.5), q = (1, 0, 0) and q = (1, 0, −0.5) in the reciprocal axes of the cell that is given, where a distortion would double the primitive cell, the phonons are merely interpolated, so an instability there could be missed.", "Spin–orbit coupling is left out, which may matter with W.", "In our tests on 20 superconductors, λ in r²SCAN was typically 1.5 times the value inferred from experiment."], "values": {"resistivity_300K_microohm_cm": 26, "principal_resistivity_300K_microohm_cm": [16, 34, 46], "directions_of_principal_resistivity": ["along b", "at 8° to c", "at 4° to a"], "resistivity_rise_300K_percent_per_K": 0.44, "resistivity_77K_microohm_cm": 3.1, "resistivity_of_8nm_wire_along_best_of_three_axes_300K_microohm_cm": 40, "current_weighted_mean_free_path_300K_nm": 18, "drude_lifetime_300K_fs": 34, "electronic_thermal_conductivity_by_wiedemann_franz_300K_W_per_m_K": 28, "plasma_energy_eV": 2.3, "principal_plasma_energy_eV": [1.7, 2.0, 3.1], "directions_of_principal_plasma_energy": ["at 3° to a", "at 9° to c", "along b"], "root_mean_square_fermi_speed_1e6_m_per_s": 0.47, "states_of_both_spins_at_fermi_level_per_eV_per_atom": 0.1, "electron_phonon_coupling_lambda": 0.14, "transport_electron_phonon_coupling": 0.16, "phonon_energy_below_which_half_of_the_transport_coupling_lies_meV": 22, "phonon_energy_below_which_half_of_the_resistivity_at_77K_lies_meV": 14}, "structure": {"cell": {"a": 7.153, "b": 2.914, "c": 4.268, "beta": 101.79}, "sites": [["W", "2a", 0, 0, 0], ["W", "2a", 0.3475, 0, 0.4525], ["N", "2a", 0.0587, 0, 0.5245], ["N", "2a", 0.7272, 0, 0.1075]], "relaxed_in": "r²SCAN", "starting_structure": "a calculated one from the Open Quantum Materials Database"}, "ground_state": {"method": "r²SCAN", "program": "dft", "energy_above_hull_meV_per_atom": 31, "magnetic_order": "none"}, "notes_on_the_results": {"notes": ["In μΩ cm, the resistivity is 1207 times the transport coupling, λ_tr, over the square of the plasma energy in eV, times 0.81 for how fully 300 K excites the phonons, and times 0.94 for the rest: the current favours the states that scatter least, and the bands change within kT of the Fermi level. The rise with temperature and the value at 77 K are by Ziman's formula, which at 77 K lay 10 to 80% above the full Boltzmann equation in our tests.", "The wire is a square one along b, the best of three directions at right angles, whose walls scatter every electron diffusely. Wires in other directions may differ: in our two tests on cubic metals, they gave up to 7% more in NiAl, and about twice as much in ReO₃.", "The remaining notes are on the crystal's structure and ground state.", "The crystal lies 31 meV per atom above another structure of this formula, one from OQMD in space group Pm-3m."]}, "run_times": {"this_property": ["r²SCAN single point (4 atoms, 240 k-points): 4 s on 4 vCPUs (Intel Xeon).", "r²SCAN relaxation, 2 runs (4 atoms): 5 s (972 k-points, 5 steps) and 23 s (4,992 k-points, 4 steps) on 16 vCPUs (Intel Xeon).", "r²SCAN DFPT electron–phonon coupling with its ground state, Boltzmann resistivity and Eliashberg equations (4 atoms, 810 k-points, 30-point q-mesh, 15,360-point fine k- and q-mesh): 23 min on 60 vCPUs (Intel Xeon).", "Together these used 23 vCPU-hours."]}}